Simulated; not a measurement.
{"material": "amorphous La₄₂Ta₃₁Ge₂₇ oxide", "nominal_atomic_percent": {"Ge": 9.17, "La": 14.26, "O": 66.04, "Ta": 10.53}, "how_its_cells_were_made": "The learned potential PET-MAD-S 1.6 cooled 6 melts of about 98 atoms (starting temperature 3900 to 4400 K) at 86 to 96 K/ps, with its pressure corrected to DFT's, to 45% of their starting temperature, and then to 300 K in a few ps. VASP, in r²SCAN+rVV10 without spin, then relaxed each glass's atoms and volume at 0 K. Springs kept the hot anions from pairing. So fast a quench leaves more disorder than a real glass has, and the composition may really crystallise or unmix.", "cells": 6, "density": {"method": "The volume that VASP's r²SCAN+rVV10 gave after the learned potential's quench.", "known_error": "It was 4% from the measured density (root mean square) in 45 oxide glasses and dense films.", "g_per_cm3": 6.41}, "thermal_conductivity": {"method": "Calculated by the harmonic theory of Allen and Feldman, in r²SCAN+rVV10 without spin, by our plane-wave PAW DFT code. That relaxed each cell's atoms again at its volume, to 0.003 eV/Å, and found its force constants by perturbation theory, at 500 eV and Γ. They were interpolated to 4×4×4 wavevectors, with the long-ranged forces of the Born charges. A mode's diffusivity sums its couplings to the others by the heat flux, and we gave that sum's delta function a Gaussian's standard deviation of 0.98 to 1 meV, which is four spacings of the lower half of the modes. The modes have Bose–Einstein statistics, and the structure is frozen at every temperature. Anharmonicity, the long free paths of sound waves, any electrons' heat and a film's interfaces are left out.", "known_error": "It usually reads low, and it failed its check on films. For about 55 bulk oxide glasses at room temperature, it gave a median 0.8 of the measured value, and 0.65 to 1.1 for eight in ten. About a quarter of those were measured as diffusivities, which we multiplied by our own heat capacities. For 19 oxide and nitride films the median was 0.8 too, but that range was 0.5 to 1.6, and it predicted the changes between one laboratory's films no better than assuming none. In–Zn and In–Ga–Zn oxides read 0.45 to 0.75, and no oxide of Hf or Zr could be checked. Other temperatures are nearly unchecked, and the cold values can be much lower still, as Si₃N₄'s was at 100 K.", "numerical_tests": "In tests on three to fourteen oxide cells each, other k-points, a higher cutoff or HSE06 moved the value at 300 K by under 2%. Twice the atoms moved Al₂O₃'s by 2%, and SiO₂'s by −1 ± 8%. VASP's force constants, with our own sum, agreed within 3% in two cells.", "at_300_k_w_per_m_k": 0.633, "its_standard_error_over_the_cells": 0.02, "by_cell_at_300_k_w_per_m_k": {"1": 0.637, "2": 0.563, "3": 0.727, "4": 0.626, "5": 0.634, "6": 0.61}, "thermal_diffusivity_at_300_k_mm2_per_s": 0.29, "by_temperature_w_per_m_k": {"100 K": 0.356, "150 K": 0.464, "200 K": 0.54, "250 K": 0.594, "300 K": 0.633, "400 K": 0.682, "500 K": 0.71, "600 K": 0.726}}, "minimum_thermal_conductivity": {"method": "Cahill and Pohl's formula, for comparison, with the speeds of sound from Voigt's averages of VASP's r²SCAN+rVV10 elastic constants. For those a learned potential proposed how the ions follow a strain.", "known_error": "For about 75 oxides and nitrides, the value at 300 K was a median 1.0 times the measured one, and 0.7 to 1.6 for eight in ten. Such cells' Young's moduli average about a fifth under the measured ones, so the speeds are probably a tenth low.", "longitudinal_and_transverse_speeds_km_per_s": [4.3, 2.23], "at_300_k_w_per_m_k": 0.76, "at_high_temperature_w_per_m_k": 0.82}, "thermodynamics": {"method": "Our harmonic sums over the same r²SCAN+rVV10 modes of our DFT code, at constant volume.", "known_error": "They weren't checked against measurements. They leave out anharmonicity, expansion, the glass transition and the configurational entropy.", "heat_capacity_j_per_g_k": {"100 K": 0.16, "150 K": 0.226, "200 K": 0.276, "250 K": 0.313, "300 K": 0.34, "400 K": 0.376, "500 K": 0.397, "600 K": 0.41}, "vibrational_entropy_at_300_k_j_per_k_and_mole_of_atoms": 22.1, "zero_point_energy_mev_per_atom": 65.9}, "vibrations": {"method": "Our sums over the same harmonic r²SCAN+rVV10 modes and Allen–Feldman diffusivities of our DFT code, with the cells pooled. A participation ratio is 1 where all atoms share a mode's energy equally.", "known_error": "They weren't checked against measurements. In four cells of various glasses, VASP's wavenumbers agreed within about 5 cm⁻¹ (root mean square). So small a cell describes the lowest band poorly, and overstates a localised mode's participation ratio.", "columns": ["per cent of the modes", "their mean diffusivity in mm²/s", "per cent of the conductivity at 300 K", "their mean participation ratio at Γ", "per cent of the infrared intensity at Γ, by the Born charges of every cell"], "by_wavenumber_per_cm": {"0 to 50": [3.0, 0.646, 8.7, 0.21, 0.2], "50 to 100": [9.8, 0.437, 19.0, 0.26, 1.0], "100 to 150": [10.9, 0.34, 16.3, 0.32, 3.2], "150 to 200": [9.7, 0.264, 10.9, 0.4, 5.4], "200 to 250": [8.7, 0.22, 7.8, 0.39, 5.2], "250 to 300": [7.9, 0.227, 7.0, 0.37, 9.5], "300 to 350": [7.7, 0.258, 7.3, 0.34, 10.3], "350 to 400": [6.6, 0.264, 6.1, 0.33, 10.5], "400 to 450": [5.6, 0.259, 4.7, 0.27, 6.3], "450 to 500": [4.3, 0.236, 3.1, 0.21, 5.7], "500 to 550": [3.6, 0.196, 1.9, 0.16, 4.2], "550 to 600": [2.7, 0.166, 1.1, 0.11, 5.2], "600 to 650": [3.1, 0.191, 1.3, 0.15, 6.8], "650 to 700": [3.4, 0.216, 1.5, 0.14, 8.1], "700 to 750": [3.7, 0.213, 1.4, 0.17, 7.9], "750 to 800": [3.4, 0.195, 1.1, 0.16, 4.9], "800 to 850": [3.2, 0.161, 0.7, 0.12, 3.4], "850 to 900": [1.8, 0.105, 0.2, 0.08, 1.6], "900 to 950": [0.9, 0.039, 0.0, 0.05, 0.6], "950 to 1000": [0.1, 0.012, 0.0, 0.04, 0.0]}}, "dielectric_response": {"method": "Perturbation theory in r²SCAN+rVV10 by our DFT code, on a shifted 2×2×2 mesh, with the ions' part from the harmonic modes at Γ. One soft mode can dominate that part in a cell, so these are medians over every cell.", "known_error": "These weren't themselves checked against measurements. In 356 oxide cells both constants were a median 2% above those of a method in VASP, whose static constant erred by about 25% against measured oxides. That one was 1.6 to 1.8 times too high for five of nine films with much La or Zr, and only 0.4 to 0.6 of the four highest measured constants, those of Nb₂O₅, SrTa₂O₆, LaLuO₃ and a bismuth borate.", "electronic_dielectric_constant": 3.84, "static_dielectric_constant": 16.6, "mean_born_charges_e": {"Ge": 3.52, "La": 4.24, "O": -2.26, "Ta": 5.37}}, "run_times": ["r²SCAN+rVV10 relaxation, perturbation theory with a field and Allen–Feldman sums in our DFT code, 6 runs (97 to 103 atoms): 593 to 702 s each on 16 vCPUs (AMD EPYC)."]}